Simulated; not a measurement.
{"formula": "MgAu", "space_group": "Pm-3m", "property": "Mössbauer parameters", "of": {"nucleus": "197Au"}, "method": {"name": "r²SCAN", "program": "dft", "known_error": "Those of linear gold(I) were 11 to 38% too small, and those of square-planar gold(III) up to 1.9 mm/s off, most of all where the measured one is near zero."}, "notes": ["Spin–orbit coupling is left out, which can move the gradients at and beside Au. In our tests it moved some heavy elements' by next to nothing, and Bi's in Bi₂Se₃ by over half.", "The line was fitted to shifts from −1.47 to +2.45 mm/s, so one outside that range may be further off."], "caution": "The crystal's structure or ground state is in some doubt; see the notes after the results.", "structure": {"cell": {"a": 3.272}, "sites": [["Mg", "1a", 0, 0, 0], ["Au", "1b", 0.5, 0.5, 0.5]], "relaxed_in": "r²SCAN", "starting_structure": "a calculated one from the Open Quantum Materials Database"}, "values": {"sites": {"Au": {"isomer_shift_mm_per_s": null, "quadrupole_splitting_mm_per_s": 0.05}}}, "ground_state": {"method": "r²SCAN", "program": "dft", "energy_above_hull_meV_per_atom": 0, "magnetic_order": "none"}, "notes_on_the_results": {"notes": ["The parameters are for atoms at rest. Velocities are for the γ ray of 77.3 keV. The splitting has the sign of eQVzz, for the ground level's tabulated quadrupole moment Q of +547 mb (Stone, IAEA, INDC(NDS)-0833, 2021).", "At Au the isomer shift comes out as +4.34 mm/s.", "At Au, a coarser mesh of k-points changes the quadrupole splitting by 0.02 mm/s.", "So its gradient, in 10²¹ V/m², isn't given as a value: Vzz = +0.43 along ⟨100⟩ and η = 0.", "By Löwdin's projections in the DFT code, Au's d orbitals hold 9.83 electrons, and dxy + dx²−y² − (dxz + dyz)/2 − dz² is 0.00, with z along the axis of Vzz. These counts move charge from anions to cations, so they compare only between sites with like neighbours, and to about 0.03 electron. A positive imbalance makes Vzz more positive, but uneven p orbitals, which aren't counted, often outweigh it.", "The isomer shift is against a source in Pt, from the density at the nucleus by a straight line that is fitted to the measured shifts of 12 sites. It misses those by nearly a fifth of their range, so the shift isn't given as a value.", "The structure's symmetry would allow no gradient at Au, but the calculated crystal lies slightly off that symmetry, by too little to be shown.", "The remaining notes are on the crystal's structure and ground state.", "The crystal's relaxation began in space group P4/mmm with 2 atoms in the primitive cell, and ended within 0.03 Å of the higher symmetry of space group Pm-3m.", "Learned potentials relaxed some other structures of this formula and put them higher, and DFT didn't calculate them, so one may still be lower."]}, "run_times": {"this_property": ["r²SCAN single point with electric field gradients (2 atoms, 27,648 k-points): 98 s on 4 vCPUs (Intel Xeon).", "r²SCAN single point with electric field gradients on a coarser k-mesh as a check (2 atoms, 11,016 k-points): 23 s on 4 vCPUs (Intel Xeon).", "r²SCAN single point (2 atoms, 5,600 k-points): 12 s on 4 vCPUs (Intel Xeon).", "Together these used 8.9 vCPU-minutes."]}}